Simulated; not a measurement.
{"formula": "Ca2Rh2Ga3Sn", "space_group": "Cm", "property": "Bader charges", "method": {"name": "r²SCAN, with Bader's analysis of the density", "program": "our DFT code", "known_error": "In our tests on over 100 crystals, our DFT code's and VASP's mean charges of an element differed by 0.01 e in the median, and by about 0.3 e at most, in perchlorates, where our DFT code's match a calculation with all the electrons."}, "notes": ["Sites are numbered by element in the order of the structure's list, and are given only where an element's atoms differ by 0.05 e or more.", "A Bader charge is not an oxidation state: in a salt it's usually smaller, and in an alloy it also counts how the atoms share the space.", "Our own script averages the atoms' charges, and gives any maximum of the density on a bond between two like atoms of a non-metal or metalloid to those atoms.", "Electrons between the atoms, as in an electride, count as an atom's unless the density has a maximum there.", "The values leave out spin–orbit coupling."], "values": {"mean_charges_e": {"Ca": 1.38, "Rh": -1.23, "Ga": -0.05, "Sn": -0.13}, "charges_of_unlike_sites_e": {"Ga1": -0.08, "Ga2": -0.08, "Ga3": -0.01}, "mean_basin_volumes_Å3": {"Ca": 13.8, "Rh": 23.0, "Ga": 19.6, "Sn": 25.7}}, "structure": {"cell": {"a": 10.474, "b": 4.225, "c": 7.151, "beta": 90.23}, "sites": [["Ca", "2a", 0, 0, 0], ["Ca", "2a", 0.1297, 0, 0.5221], ["Rh", "2a", 0.2725, 0, 0.0119], ["Rh", "2a", 0.8475, 0, 0.5263], ["Ga", "2a", 0.4035, 0, 0.7143], ["Ga", "2a", 0.7172, 0, 0.8257], ["Ga", "2a", 0.7204, 0, 0.2098], ["Sn", "2a", 0.4203, 0, 0.3171]], "relaxed_in": "r²SCAN", "starting_structure": "a calculated one from the Open Quantum Materials Database"}, "ground_state": {"method": "r²SCAN", "program": "our DFT code", "energy_above_hull_meV_per_atom": 41, "magnetic_order": "none"}, "run_times": {"this_property": ["Our DFT code, r²SCAN single point with Bader charges (8 atoms, 576 k-points): 20 s on 16 vCPUs (AMD EPYC)."]}}